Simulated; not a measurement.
{"formula": "Pd6Au2Zn", "space_group": "C2/m", "property": "optical response and colour of a metal", "method": {"name": "r²SCAN", "program": "dft", "known_error": "In our tests on 21 metals, its reflectance near 633 nm missed the measured one by 4 percentage points in the median, but by 19 to 28 in copper, TiN and AuAl₂, and in an earlier test by 38 in VN."}, "notes": ["The spectrum is that of independent particles, without local fields or spin–orbit coupling. The free electrons' damping isn't calculated, but taken as 0.1 eV. The transitions between bands are smeared by 0.1 eV, and their lifetimes, which would smooth peaks and dips, are left out.", "A reflectance is a flat surface's at normal incidence, and the colour is that of its mirror reflection in daylight. They and ε are means over polarisations. The film is free-standing and has that mean ε, and the sunlight is AM1.5G. The sphere is far smaller than the wavelength, and a value for a range is a mean over photon energy.", "r²SCAN puts the filled d bands of Au too high, so any transitions from them begin too low, in a true metal by some tenths of an eV.", "The lowest plasmon is taken as the first energy at which ε₁ rises through zero with an ε₂ under 2, or under 5 if that zero is sharp."], "values": {"unscreened_plasma_energy_of_free_electrons_eV": 4.39, "least_unscreened_plasma_energy_over_polarisations_eV": 3.9, "polarisation_of_plasmon_and_onset": "in the direction in which the crystal conducts best", "lowest_plasmon_eV": null, "interband_onset_eV": null, "reflectance_percent": {"450 nm": 57, "550 nm": 62, "633 nm": 66, "650 nm": 66}, "permittivity_at_633_nm": {"ε1": -11, "ε2": 19}, "interband_ε2": {"0.5 eV": 75, "0.75 eV": 57, "1 eV": 50, "1.25 eV": 38, "1.5 eV": 31, "2 eV": 19, "3 eV": 11, "5 eV": 5.2}, "plasmonic_quality_−ε1/ε2_at_633_nm": 0.54, "colour_CIELAB": {"L*": 83, "a*": 1, "b*": 5, "C*": 5}, "sunlight_absorbed_by_an_opaque_piece_percent": 33, "daylight_through_a_10_nm_film_percent": 25, "width_of_hyperbolic_range_eV": 0.0, "absorption_of_a_small_sphere_in_water_um2_per_um3": {"400 to 700 nm": 18, "700 to 1350 nm": 3.8}, "mean_interband_ε2_from_800_to_2500_nm": 48}, "structure": {"cell": {"a": 8.888, "b": 3.941, "c": 8.367, "beta": 109.91}, "sites": [["Pd", "4i", 0.0059, 0, 0.6782], ["Pd", "4i", 0.3262, 0, 0.1066], ["Pd", "4i", 0.3446, 0, 0.7899], ["Au", "4i", 0.3323, 0, 0.4422], ["Zn", "2a", 0, 0, 0]], "relaxed_in": "r²SCAN", "starting_structure": "a calculated one from the Alexandria database"}, "ground_state": {"method": "r²SCAN", "program": "dft", "energy_above_hull_meV_per_atom": 5, "magnetic_order": "none"}, "notes_on_the_results": {"notes": ["The free electrons' plasma energy is 4.39 eV (5.0 nearly perpendicular to the ab plane, 4.2 along b and 3.9 at 3° from a). The plasmon is given for light polarised in the direction in which the crystal conducts best. That polarisation's ε₁ first rises through zero at 6.97 eV, but with an ε₂ of 3.2 that is too damped to count as a plasmon. With such a loss a zero counts only if its width is under a fifth of its energy, and this one's width is more than that energy. That polarisation has no plasmon up to 24 eV.", "For light polarised in the direction in which the crystal conducts best, the ε₂ of the transitions between bands is already over 1 at 0.3 eV, the lowest energy that is looked at, so no onset is given.", "At 633 nm, depending on the polarisation, the reflectance runs from 63 to 68%, a contrast of 5 points.", "The absorption of a small sphere of it in water has no strong, clear peak between 0.5 and 5 eV, but rises to 90 μm² per μm³ by 5 eV. The sphere's plasmon needs ε₁ near −3.5 and a small ε₂.", "From 7.29 eV to 7.44 eV, ε₁ is negative for one polarisation and positive for another, and that is the widest of several such stretches. But to count as hyperbolic it has to be larger in size than ε₂ in both, and no such range is 0.05 eV wide. Within that stretch it comes nearest at 7.36 eV, where ε is −0.02 + 3.3i at 3° from a and 0.28 + 3.0i nearly perpendicular to the ab plane."]}, "run_times": {"this_property": ["r²SCAN single point with independent-particle optics (9 atoms, 480 k-points, 240-point k-mesh for the optics, 154 bands, k·p interpolation between the k-points): 2.6 min on 4 vCPUs (AMD EPYC)."]}}